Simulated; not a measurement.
{"formula": "LaBO3", "space_group": "P2_1/m", "property": "band gap", "method": {"name": "HSE06, without phonons or spin–orbit coupling, but for the values that name the coupling", "program": "dft"}, "notes": ["HSE06's band edges were sought on its k-mesh, at points where the ground state's bands lie at or near their edges, and where its own levels pointed to a narrower gap. So a place that symmetry doesn't fix is usually taken from those bands, and is only rough.", "Coordinates of k are in the reciprocal axes of the conventional cell.", "The remaining notes are on the crystal's structure and ground state.", "A real form can lie above another if it is made at high pressure or temperature. DFT can also misrank two forms, as r²SCAN puts rutile above anatase, and hcp Co above bcc."], "values": {"band_gap_eV": 6.26, "gap_type": "indirect", "valence_top_at": "zone-boundary point k = (0.5, 0, 0)", "conduction_bottom_at": "near k = (0.17, 0, −0.27)", "least_direct_gap_eV": 6.55, "least_direct_gap_at": "near k = (0.2, 0, −0.3)", "band_gap_with_spin_orbit_eV": 6.27}, "structure": {"cell": {"a": 4.187, "b": 5.09, "c": 6.339, "beta": 107.86}, "sites": [["La", "2e", 0.1199, 0.25, 0.2756], ["B", "2e", 0.4973, 0.25, 0.753], ["O", "2e", 0.8263, 0.25, 0.8837], ["O", "4f", 0.3421, 0.0173, 0.6721]], "relaxed_in": "r²SCAN", "starting_structure": "a measured one from the Crystallography Open Database"}, "ground_state": {"method": "r²SCAN", "program": "dft", "energy_above_hull_meV_per_atom": 16, "band_gap_eV": 4.74, "magnetic_order": "none"}, "notes_on_the_results": {"notes": ["The gap with spin–orbit coupling is HSE06's, plus the 0.01 eV that the coupling adds to the gap in r²SCAN on this structure.", "The remaining notes are on the crystal's structure and ground state.", "The crystal lies 16 meV per atom above another structure of this formula, a measured one (COD 2208746) in space group Pnma."], "on_the_method": {"known_error": "In our tests on 19 crystals other than halides to which it gave over 6 eV, HSE06 missed the measured gap, mostly an edge of absorption, by 0.65 eV on average, and was usually too narrow."}}, "run_times": {"this_property": ["HSE06 single point with band energies (10 atoms, 40 k-points, bands at 3 k-points): 34 s on 16 vCPUs (Intel Xeon).", "r²SCAN+SOC single point with band energies (10 atoms, 72 k-points, with a search for the band edges): 37 s on 16 vCPUs (AMD EPYC).", "Together these used 19 vCPU-minutes.", "Of these, the runs added for a study of the band edges with spin–orbit coupling used 9.9 vCPU-minutes."]}}